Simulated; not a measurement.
{"formula": "Rb3U2TiTe6", "space_group": "C2/m", "property": "magnetic ground state among collinear orders", "method": {"name": "r²SCAN+rVV10", "program": "dft", "known_error": "On compounds of Ce, Yb and the actinides in our tests, it told rightly whether a magnet has a net moment or is an antiferromagnet in 29 of 41, and gave moments to 30 of 43 that have no magnetic order. Its competing phases and elements may have used any of our builds. Put on one zero, their energies agreed within 0.13 meV per atom in nine of ten, but about one magnetic run in fifty ended in another state."}, "notes": ["The moments are spins alone, and a site's is that within a sphere whose radius is about 0.4 of its atom's shortest bond.", "A label such as Te1 counts that element's sites, in the structure's order.", "The values with spin–orbit coupling rest on a further run, with no atom moved and the spins started along c. All the others leave it out. A small change in an actinide's spin doesn't show that the coupling matters little.", "The polarisation is averaged over about 0.1 eV.", "A partly filled 5f shell has several states in r²SCAN, and a calculation can end in one that is up to 0.1 eV per atom above the lowest, with another gap and another ranking of the magnetic orders. In our tests, r²SCAN's volumes for metals with moments on uranium ran from 4% too small to 7% too large.", "The moments on uranium are the spins alone, without the orbital moment, which opposes the spin and is usually as large or larger. The real moments on uranium, and their order, may be quite different, and in many such metals they vanish.", "r²SCAN+rVV10 can give a metal moments that are too large, or that the real one lacks, and can choose the wrong order."], "caution": "Some of these results are doubtful; see the notes after them.", "values": {"magnetic_order": "ferromagnetic", "kind_of_order_is_decided_in_this_method": false, "net_moment_μB_per_formula_unit": 7.0, "magnetisation_T": 0.19, "site_moments_μB": {"U": 2.61, "Ti": 1.4, "Te1": -0.07, "Te2": -0.06}, "spin_polarisation_at_fermi_level_percent": 100, "whole_band_gap_of_the_insulating_spin_eV": 1.96, "with_spin_orbit": {"sizes_of_spin_moments_μB": {"U": 2.47, "Ti": 1.39}, "net_spin_moment_μB_per_formula_unit": 6.79}, "without_it_on_the_same_k_points": {"sizes_of_spin_moments_μB": {"U": 2.61, "Ti": 1.4}, "net_spin_moment_μB_per_formula_unit": 7.0}, "list_of_orders": [{"order": "spins opposed in none of the Ti–U pairs at 4.43 Å, none of the U–U pairs at 4.45 Å and all at 8.80 Å", "energy_meV_per_magnetic_atom": 0.0}, {"order": "parallel spins", "energy_meV_per_magnetic_atom": 0}, {"order": "spins opposed in half of the Ti–U pairs at 4.43 Å, half of the U–U pairs at 4.45 Å and all at 8.80 Å", "energy_meV_per_magnetic_atom": 18.5}, {"order": "spins opposed in all of the Ti–U pairs at 4.43 Å, all of the U–U pairs at 4.45 Å and all at 8.80 Å", "energy_meV_per_magnetic_atom": 29}, {"order": "Ti opposed to U (spins opposed in all of the Ti–U pairs at 4.43 Å, none of the U–U pairs at 4.45 Å and none at 8.80 Å)", "energy_meV_per_magnetic_atom": 77}]}, "structure": {"cell": {"a": 7.796, "b": 13.305, "c": 8.804, "beta": 106.97}, "sites": [["Rb", "2a", 0, 0, 0], ["Rb", "4g", 0, 0.3285, 0], ["U", "4h", 0, 0.1673, 0.5], ["Ti", "2d", 0, 0.5, 0.5], ["Te", "4i", 0.2486, 0, 0.6989], ["Te", "8j", 0.2242, 0.3414, 0.6993]], "relaxed_in": "r²SCAN+rVV10", "starting_structure": "a calculated one from the Alexandria database"}, "ground_state": {"method": "r²SCAN+rVV10", "program": "dft", "energy_above_hull_meV_per_atom": 23}, "notes_on_the_results": {"notes": ["By their coarse meshes of k-points, the list's energies can be several meV off.", "The magnetic order is undecided, since the lowest states are too close to rank with confidence. One of them has opposed spins and no net moment, and the values are for another.", "No state is clearly lower than this one, of those found from 15 collinear starts. The list's distances and energies, per U or Ti atom, are from rougher runs with fewer k-points, on the structure relaxed from parallel spins. With the full k-points, and relaxed only where that promised a gain, the best other state lies 0.1 meV per U or Ti atom lower. That is so slight that parallel spins are shown by convention. The list leaves out further states, from +30 up.", "It is a half-metal, with its gap in the minority spin. DFT can miss strong correlation in the 5f bands of uranium, so the real states at the Fermi level may be quite different.", "The ground state's bands, in r²SCAN+rVV10, touch or overlap only slightly, and that functional can close a real gap.", "Spin–orbit coupling takes the ground state's density of states at the Fermi level from 0.11 to 0.30 per eV per atom."]}}